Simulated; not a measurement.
{"formula": "Ba4CaH10", "space_group": "R-3m", "property": "relaxed structure and formation energy", "method": {"name": "r²SCAN", "program": "dft", "known_error": "On compounds other than oxides and halides in our tests, it missed measured formation enthalpies by 0.06 eV per atom and volumes by 1.6% on average. Its competing phases and elements may have used any of our builds. Put on one zero, their energies agreed within 0.13 meV per atom in nine of ten, but about one magnetic run in fifty ended in another state."}, "notes": ["A learned potential took the relaxation's first steps, and DFT finished it. No distortion of lower symmetry was looked for, except any that an order of spins or orbitals brings, so the crystal may be unstable against one.", "The hull is built from a list of measured and predicted phases of these elements, in the same method. Most of those were relaxed by a learned potential and then loosely by DFT, which in a few left the potential's cell as it was.", "The formation energy leaves out zero-point energy, which matters with so much hydrogen.", "A label such as Ba1 counts that element's sites, in the structure's order.", "The formation energy is relative to bcc Ba, fcc Ca and H₂ molecules.", "Our list of phases has no other structure of this formula, so none was compared."], "values": {"formation_energy_eV_per_atom": -0.578, "energy_above_hull_meV_per_atom": 66, "cohesive_energy_eV_per_atom": 2.82, "band_gap_eV": 1.08, "gap_is_direct": false, "least_direct_gap_eV": 2.31, "density_g_per_cm3": 3.4, "volume_Å3_per_atom": 19.53, "magnetic_order": "none", "dimensions_of_bonding": 3, "is_polar": false, "nearest_neighbours_Å": {"Ca–H": 2.3, "Ba–H": 2.67}, "neighbours": {"Ba1 and Ba2": "8 H at 2.67 to 2.76 Å [BaH₈ cube]", "Ca": "8 H (2 at 2.30 and 6 at 2.60 Å) [distorted CaH₈ cube]", "H1": "1 Ca at 2.30 Å and 3 Ba at 2.70 Å", "H2, H3 and H5": "4 Ba at 2.70 to 2.76 Å", "H4": "3 Ca at 2.60 Å and 1 Ba at 2.67 Å"}, "lowest_mixture_of_other_formulas": [{"formula": "BaH2", "space_group": "Pnma", "share_of_atoms": 0.8, "formation_energy_eV_per_atom": -0.637, "structure_is_from": "the Materials Project"}, {"formula": "CaH2", "space_group": "Pnma", "share_of_atoms": 0.2, "formation_energy_eV_per_atom": -0.673, "structure_is_from": "the Materials Project"}], "energy_above_that_mixture_meV_per_atom": 66}, "structure": {"cell": {"a": 4.374, "c": 53.047}, "sites": [["Ba", "6c", 0, 0, 0.2016], ["Ba", "6c", 0, 0, 0.395], ["Ca", "3a", 0, 0, 0], ["H", "6c", 0, 0, 0.0434], ["H", "6c", 0, 0, 0.1499], ["H", "6c", 0, 0, 0.2536], ["H", "6c", 0, 0, 0.3447], ["H", "6c", 0, 0, 0.4471]], "relaxed_in": "r²SCAN", "before_relaxation": {"source": "a calculated one from the Alexandria database", "space_group": "R-3m", "cell": {"a": 4.367, "c": 52.975}, "sites": [["Ba", "6c", 0, 0, 0.2016], ["Ba", "6c", 0, 0, 0.395], ["Ca", "3a", 0, 0, 0], ["H", "6c", 0, 0, 0.0435], ["H", "6c", 0, 0, 0.1499], ["H", "6c", 0, 0, 0.2535], ["H", "6c", 0, 0, 0.3445], ["H", "6c", 0, 0, 0.447]]}}, "notes_on_the_results": {"notes": ["Through its 8 H, Ba1 shares edges with 12 Ba. Through its 8 H, Ba2 shares edges with 9 Ba and 3 Ca. Through its 8 H, Ca shares edges with 6 Ba and 6 Ca.", "No moments survive from a start with parallel spins.", "The band gap is indirect, from Γ to the zone-boundary point k = (0, 0.5, 1). The least direct gap lies at the zone-boundary point k = (0, 0.5, 1). Here k is in the reciprocal axes of the conventional cell.", "At its size, the gap in r²SCAN is typically 20 to 40% too narrow, by our tests, and can be under half the real one."]}, "run_times": {"relaxation_and_ground_state": ["The learned potential PET-MAD, first guess at the structure, which DFT may not use (15 atoms): 15 s on 4 vCPUs (AMD EPYC).", "r²SCAN single point, 2 runs (15 atoms): 10 s (49 k-points, spin-polarised) and 10 s (169 k-points) on 4 vCPUs (Intel Xeon).", "r²SCAN relaxation (15 atoms, 49 k-points, 5 steps): 20 s on 4 vCPUs (Intel Xeon).", "r²SCAN single point with band energies, 2 runs (15 atoms, 49 k-points): 8 s (bands at 8 k-points) and 20 s (bands at 29 k-points) on 4 vCPUs (Intel Xeon).", "Together these used 5.5 vCPU-minutes."]}}